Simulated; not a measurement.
{"formula": "YScGe2O7", "space_group": "C2", "property": "lattice thermal conductivity", "of": {"temperature_K": 300}, "method": {"name": "the phonons' Boltzmann equation with three-phonon, four-phonon and isotope scattering, and wave-like tunnelling between branches, on forces from r²SCAN", "program": "The DFT code, and phono3py 4.13, with our own scripts for the force constants, the four-phonon rates and the isotopes' scattering", "known_error": "In our test of r²SCAN near 300 K on 44 crystals that are bonded in three dimensions, it lay typically 13% above single crystals' measured values and 50% above polycrystals', and one in ten was off by a factor of 2. Our first tests had four-phonon rates from the quartic constants alone. With this record's method, on r²SCAN's or r²SCAN+rVV10's forces from the DFT code, 68 crystals' conductivities near 300 K lay a median of 12% above their measured values, and missed them by a factor of 1.3 on average. Most of those have no molecular ion."}, "notes": ["Y and Sc are ordered here on sites with like surroundings, over which a real sample may mix them at random. The conductivity is the ordered model's. Scattering by disorder is left out, so the disordered alloy's may be several times lower, above all where it mixes unlike masses.", "The conductivity is a mean over directions, for the perfect lattice as it is at 0 K, whether or not that survives to this temperature.", "The force constants were fitted to the forces in 142 randomly displaced supercells, with Born charges found by perturbation theory with r²SCAN.", "The strongest bonds set the cubic forces' share, which says little of a loosely held atom.", "The carriers' medians are weighted by the heat that each mode carries, and that of the free path needn't be the product of the other two. These medians follow whichever modes still carry the heat, so more scattering can raise them.", "Branches are counted from the lowest at each wavevector.", "The phonons' mesh has 770 wavevectors, and a listed mode's share of the heat is that of all its equivalent wavevectors together. The modes nearest Γ also stand for the longer waves that the mesh misses, so their shares, and those of the lowest frequencies, depend on the mesh. The four-phonon rates are sampled at random, so the lifetime and share of a mode that is scattered mostly that way can be far off.", "Tunnelling between branches is in the conductivity, and is left out of the shares of the heat and of the medians.", "An element's sites are numbered in the order in which the structure lists them.", "Wavevectors q are in the reciprocal axes of the conventional cell.", "The remaining notes are on the crystal's structure and ground state.", "The gap in r²SCAN is typically 20 to 30% too narrow, by our tests."], "structure": {"cell": {"a": 6.824, "b": 8.824, "c": 4.885, "beta": 101.49}, "sites": [["Y", "2a", 0, 0, 0], ["Sc", "2a", 0, 0.6088, 0], ["Ge", "4c", 0.2279, 0.292, 0.4137], ["O", "2b", 0, 0.2335, 0.5], ["O", "4c", 0.1023, 0.7995, 0.2692], ["O", "4c", 0.214, 0.4584, 0.2174], ["O", "4c", 0.2384, 0.6359, 0.7938]], "relaxed_in": "r²SCAN", "starting_structure": "a calculated one from the Alexandria database"}, "values": {"conductivity_W_per_m_K": 3.1, "conductivity_by_axis_W_per_m_K": {"a": 3.6, "b": 2.5, "c": 3.3}, "principal_conductivities_W_per_m_K": [2.5, 3.2, 3.7], "isotopically_pure_conductivity_W_per_m_K": 3.2, "conductivity_in_100_nm_grains_W_per_m_K": 2.6, "conductivity_by_axis_within_one_100_nm_grain_W_per_m_K": {"a": 3.0, "b": 2.1, "c": 2.6}, "frequency_below_which_heat_is_carried_in_100_nm_grains_cm-1": {"50%": 85, "90%": 319}, "percent_of_heat_by_the_lowest_three_branches_in_100_nm_grains": 63, "lattice_thermal_diffusivity_mm2_per_s": 1.3, "isochoric_heat_capacity_MJ_per_m3_K": 2.33, "heat_carriers": {"median_free_path_nm": null, "median_speed_km_per_s": 3.2, "median_lifetime_ps": null, "percent_of_heat_capacity_that_carries_half_the_heat": null}, "frequency_below_which_heat_is_carried_cm-1": {"50%": 72, "90%": 291}, "percent_of_heat_by_frequency_cm-1": {"0 to 50": 33, "50 to 100": 33, "100 to 150": 11, "150 to 200": 7, "200 to 250": 3, "250 to 300": 4, "300 to 350": 3, "350 to 400": 2, "over 400": 5}, "percent_of_heat_by_branch": {"1": 16, "2": 35, "3": 19, "4": 4, "5": 2, "6": 2, "7 to 33": 22}, "modes_that_carry_the_most_heat": [{"branch": 3, "at": "q = (0, 0, 1/11)", "equivalent_wavevectors": 2, "frequency_cm-1": 42, "speed_km_per_s": 6.6, "lifetime_ps": null, "percent_of_heat": null}, {"branch": 2, "at": "q = (0, 0, 1/11)", "equivalent_wavevectors": 2, "frequency_cm-1": 25, "speed_km_per_s": 4.3, "lifetime_ps": null, "percent_of_heat": null}, {"branch": 2, "at": "q = (0, 1/5, 1/11)", "equivalent_wavevectors": 4, "frequency_cm-1": 34, "speed_km_per_s": 4.6, "lifetime_ps": null, "percent_of_heat": null}, {"branch": 3, "at": "q = (1/7, 0, 0)", "equivalent_wavevectors": 2, "frequency_cm-1": 54, "speed_km_per_s": 7.3, "lifetime_ps": null, "percent_of_heat": null}, {"branch": 3, "at": "q = (0, 1/5, 0)", "equivalent_wavevectors": 2, "frequency_cm-1": 47, "speed_km_per_s": 5.9, "lifetime_ps": null, "percent_of_heat": null}, {"branch": 3, "at": "q = (1/7, 1/5, 0)", "equivalent_wavevectors": 4, "frequency_cm-1": 72, "speed_km_per_s": 6.6, "lifetime_ps": null, "percent_of_heat": null}, {"branch": 1, "at": "q = (0, 1/5, 1/11)", "equivalent_wavevectors": 4, "frequency_cm-1": 28, "speed_km_per_s": 3.0, "lifetime_ps": null, "percent_of_heat": null}, {"branch": 2, "at": "q = (0, 1/5, 0)", "equivalent_wavevectors": 2, "frequency_cm-1": 31, "speed_km_per_s": 4.0, "lifetime_ps": null, "percent_of_heat": null}], "heat_capacity_weighted_anharmonic_linewidth_percent_of_frequency": 3.0, "cubic_forces_at_classical_thermal_displacements_percent_of_harmonic": 15, "four_phonon_percent_of_heat_carrying_phonons_scattering": 25, "tunnelling_percent_of_conductivity": 14}, "ground_state": {"method": "r²SCAN", "program": "dft", "energy_above_hull_meV_per_atom": 7, "magnetic_order": "none"}, "notes_on_the_results": {"notes": ["The isotopes' scattering is by Tamura's formula, with each atom's density of modes from our own sum over 30,303 wavevectors, in place of phono3py's widths.", "The four-phonon rates are our own sum of the golden rule. Beside the quartic constants, their amplitude has the cubic ones in second order, which cancel much of the quartic term where stiff bonds swing.", "Resonances, which the three-phonon rates already count, are subtracted from the four-phonon ones, and a rate that then falls below zero is set to zero.", "The direction of the lowest principal value lies along b.", "In a piezoelectric crystal single modes' lifetimes are sensitive to the dynamical quadrupoles, which are left out. So the listed modes have no lifetimes or shares of the heat, and only the speed is given for the carriers.", "The conductivity would be 35% higher without four-phonon scattering, and unchanged in the relaxation-time approximation.", "Our own correction for the longest sound waves, which phono3py's mesh samples poorly, gives 12% of the conductivity.", "The grains' walls are taken to scatter every phonon. The conductivity in grains includes 0.45 W/(m K) of tunnelling, which was calculated again with the walls' scattering added to the modes' widths. The values by axis within one grain include tunnelling.", "Tunnelling isn't calculated again for the mean values without four-phonon scattering and with one isotope of each element, but is held at 0.45 W/(m K).", "By the fitted force constants, the lowest optical mode at Γ is 91 cm⁻¹, with 53% of its kinetic energy on O (37% on O1 and 11% on O2), 34% on Y and 12% on Ge; and the lowest mode of the waves that double the cell, at q = (1/2, 1/2, 1/2), is 42 cm⁻¹, with 67% of its kinetic energy on O (45% on O1), 16% on Y and 13% on Ge. A mode can be low because its atoms are heavy, so these shares needn't show which atom is held most loosely.", "A separate calculation of its harmonic spectrum, by frozen waves, found no imaginary mode at its own wavevectors."]}, "run_times": {"this_property": ["Drawing of randomly displaced supercells: 2 s on 4 vCPUs (Intel Xeon).", "r²SCAN single point, 38 runs: from 7 s (55 atoms, 2×2×2 k-mesh) to 13 s (55 atoms, 9 k-points) on 16 vCPUs (AMD EPYC), summing to 5.8 min.", "r²SCAN single point, 108 runs: from 10 s (33 atoms, 6 k-points) to 28 s (33 atoms, 18 k-points) on 4 vCPUs (AMD EPYC), summing to 32 min.", "r²SCAN DFPT permittivity and Born charges with their ground state (11 atoms, 75 k-points, further k-points of its own for the field's response): 11 s on 16 vCPUs (AMD EPYC).", "phono3py and our own script, phonon Boltzmann transport with three-phonon scattering and randomly sampled four-phonon processes, after a fit of force constants to given forces (11 atoms, 770 three-phonon q-points): 15 min on 16 vCPUs (Intel Xeon).", "Together these used 7.6 vCPU-hours."]}}